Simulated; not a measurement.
{"formula": "PmYU2P4", "space_group": "P2/m", "property": "altermagnetism and spin splitting", "method": {"name": "r²SCAN", "program": "our DFT code", "known_error": "Its classing of a given order agreed with a second analysis for all 137 antiferromagnets in our tests, so it is as sure as the calculated order and structure."}, "notes": ["These values belong to the calculated collinear order, which may well not be the real one, and another order would have others.", "The class leaves out the moments of the 4f electrons that are held in the core, and so holds only while those have no order of their own.", "The values leave out spin–orbit coupling.", "The remaining notes are on the crystal's structure and ground state.", "Pm is calculated as trivalent, with its 4f electrons held in the core, so their moment and levels are left out. Its PAW file is pslibrary's, regenerated with an added f projector that was set by agreement with VASP.", "A partly filled 5f shell has several states in r²SCAN, and a calculation can end in one that is up to 0.1 eV per atom above the lowest, with another gap and another ranking of the magnetic orders. In our tests, r²SCAN's volumes for metals with moments on uranium ran from 4% too small to 7% too large.", "The moments on uranium are the spins alone, without the orbital moment, which opposes the spin and is usually as large or larger. The real moments on uranium, and their order, may be quite different, and in many such metals they vanish.", "Spin–orbit coupling, which is left out, splits the 5f bands of uranium, and DFT can miss strong correlation in them, so the real states at the Fermi level may be quite different.", "r²SCAN can give a metal moments that are too large, or that the real one lacks, and can choose the wrong order."], "values": {"is_altermagnet_without_4f_moments": false, "largest_spin_moment_within_a_sphere_without_4f_moments_μB": 2.24}, "structure": {"cell": {"a": 6.948, "b": 4.011, "c": 7.117, "beta": 108.96}, "sites": [["Pm", "1a", 0, 0, 0], ["Y", "1e", 0.5, 0.5, 0], ["U", "1f", 0, 0.5, 0.5], ["U", "1g", 0.5, 0, 0.5], ["P", "2m", 0.2529, 0, 0.747], ["P", "2n", 0.2556, 0.5, 0.2558]], "relaxed_in": "r²SCAN", "starting_structure": "a calculated one from the Alexandria database"}, "ground_state": {"method": "r²SCAN", "program": "our DFT code", "energy_above_hull_meV_per_atom": 0, "magnetic_order_without_4f_moments": "antiferromagnetic"}, "notes_on_the_results": {"notes": ["In the calculated order, spins are parallel out to 6.95 Å, and opposed in all of the U1–U1 pairs at 7.12 Å and in all of the U2–U2 pairs at 7.12 Å. An element's sites are numbered as they come in the structure. The real crystal's pattern can be another.", "It isn't an altermagnet, since a translation takes one spin's atoms to the other's, which makes the two spins' bands the same at every k-point. None of the orders that were searched is one."]}}